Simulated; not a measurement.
{"series": "Core levels of the products of the adsorption of HCl on monoclinic HfO₂(-111)", "what_changes": "how the surface is ended", "about": "These values are gathered from the members' own records, and the series may have further members that aren't given here. A pair of members is compared in the methods that have both. The methods disagree on it if two put it in opposite orders, each by more than any stated margin, and it's otherwise too close to tell if one is within that margin. Signs are counted likewise. A percentage is null where the mean size is within the margin. Agreement between methods doesn't show that they're right.", "quantities": [{"quantity": "Cl 2p3/2 binding energy from the clean face's vacuum level, in eV", "methods_and_checks": ["Plane-wave PAW DFT in VASP 6.6.1, as the difference of total energies with and without a core hole, corrected on a surface for the hole's periodic images. Each functional takes the same structure, which r²SCAN+rVV10 in our DFT code relaxed, mostly from a learned potential's proposal. Each element's binding energies are tied to one measured line, so the functionals' agreement on their size shows little, and it's their changes between members that test them. The runs have a frozen core, and on our test molecules r²SCAN's 2p shifts of Al, Si, P and S were on average 6 to 7% larger than all-electron PySCF's, by up to 0.6 eV, and some metals' were off by as large a share or more. A small shift whose initial- and final-state parts nearly cancel can be off by a larger one. A member with unlike atoms of an element gives the sort that its note names. Unless the quantity names an element, that atom can be of another element from one member to the next, as the one that binds comes first. Outside metals each face has its own zero, its vacuum level, so a change of binding energy between faces includes that of their potentials, and spectra wouldn't show it as it stands. Members can differ in their site and coverage, and their own records have the known errors."], "members": [{"member": "bare monoclinic HfO₂(-111)", "note": "2p3/2 of Cl, bonded to Hf of the surface; its sort is unchecked against measurements", "r²SCAN": 203.41, "HSE06": 203.4, "PBEsol": 203.47}, {"member": "hydroxylated monoclinic HfO₂(-111), with 2.3 terminal OH and 2.3 bridging OH per nm²", "note": "2p3/2 of Cl, bonded to Hf of the surface; its sort is unchecked against measurements", "r²SCAN": 202.86, "HSE06": 202.85, "PBEsol": 202.94}, {"member": "hydroxylated monoclinic HfO₂(-111), with 2.3 terminal OH, 2.3 bridging OH and 2.3 H₂O per nm²", "note": "2p3/2 of Cl, bonded to Hf of the surface; its sort is unchecked against measurements", "r²SCAN": 203.37, "HSE06": 203.36, "PBEsol": 203.43}], "agreement": {"margin": 0.1, "all methods": {"on_each_member's_sign": {"agree": 3, "disagree": 0}, "on_each_pair's_order": {"agree": 2, "disagree": 0, "too_close_to_tell": 1}}, "HSE06 against r²SCAN": {"on_each_member's_sign": {"agree": 3, "disagree": 0}, "on_each_pair's_order": {"agree": 2, "disagree": 0, "too_close_to_tell": 1}, "mean_difference": -0.01, "mean_absolute_difference_as_percent_of_the_mean_size": 0.0, "mean_absolute_difference_in_changes_between_members_as_percent_of_their_mean_size": 0.0}, "PBEsol against r²SCAN": {"on_each_member's_sign": {"agree": 3, "disagree": 0}, "on_each_pair's_order": {"agree": 2, "disagree": 0, "too_close_to_tell": 1}, "mean_difference": 0.0667, "mean_absolute_difference_as_percent_of_the_mean_size": 0.0, "mean_absolute_difference_in_changes_between_members_as_percent_of_their_mean_size": 3.6}}}, {"quantity": "shift from free HCl's Cl bonded to H, in eV", "methods_and_checks": ["Plane-wave PAW DFT in VASP 6.6.1, as the difference of total energies with and without a core hole, corrected on a surface for the hole's periodic images. Each functional takes the same structure, which r²SCAN+rVV10 in our DFT code relaxed, mostly from a learned potential's proposal. Each element's binding energies are tied to one measured line, so the functionals' agreement on their size shows little, and it's their changes between members that test them. The runs have a frozen core, and on our test molecules r²SCAN's 2p shifts of Al, Si, P and S were on average 6 to 7% larger than all-electron PySCF's, by up to 0.6 eV, and some metals' were off by as large a share or more. A small shift whose initial- and final-state parts nearly cancel can be off by a larger one. A member with unlike atoms of an element gives the sort that its note names. Unless the quantity names an element, that atom can be of another element from one member to the next, as the one that binds comes first. Outside metals each face has its own zero, its vacuum level, so a change of binding energy between faces includes that of their potentials, and spectra wouldn't show it as it stands. Members can differ in their site and coverage, and their own records have the known errors."], "members": [{"member": "bare monoclinic HfO₂(-111)", "note": "2p3/2 of Cl, bonded to Hf of the surface; counted from free HCl's Cl bonded to H; its sort is unchecked against measurements", "r²SCAN": -3.98, "HSE06": -3.99, "PBEsol": -3.92}, {"member": "hydroxylated monoclinic HfO₂(-111), with 2.3 terminal OH and 2.3 bridging OH per nm²", "note": "2p3/2 of Cl, bonded to Hf of the surface; counted from free HCl's Cl bonded to H; its sort is unchecked against measurements", "r²SCAN": -4.53, "HSE06": -4.54, "PBEsol": -4.45}, {"member": "hydroxylated monoclinic HfO₂(-111), with 2.3 terminal OH, 2.3 bridging OH and 2.3 H₂O per nm²", "note": "2p3/2 of Cl, bonded to Hf of the surface; counted from free HCl's Cl bonded to H; its sort is unchecked against measurements", "r²SCAN": -4.02, "HSE06": -4.03, "PBEsol": -3.96}], "agreement": {"margin": 0.1, "all methods": {"on_each_member's_sign": {"agree": 3, "disagree": 0}, "on_each_pair's_order": {"agree": 2, "disagree": 0, "too_close_to_tell": 1}}, "HSE06 against r²SCAN": {"on_each_member's_sign": {"agree": 3, "disagree": 0}, "on_each_pair's_order": {"agree": 2, "disagree": 0, "too_close_to_tell": 1}, "mean_difference": -0.01, "mean_absolute_difference_as_percent_of_the_mean_size": 0.2, "mean_absolute_difference_in_changes_between_members_as_percent_of_their_mean_size": 0.0}, "PBEsol against r²SCAN": {"on_each_member's_sign": {"agree": 3, "disagree": 0}, "on_each_pair's_order": {"agree": 2, "disagree": 0, "too_close_to_tell": 1}, "mean_difference": 0.0667, "mean_absolute_difference_as_percent_of_the_mean_size": 1.6, "mean_absolute_difference_in_changes_between_members_as_percent_of_their_mean_size": 3.6}}}, {"quantity": "shift from the substrate's own line, of a surface atom that the species has changed, in eV", "methods_and_checks": ["Plane-wave PAW DFT in VASP 6.6.1, as the difference of total energies with and without a core hole, corrected on a surface for the hole's periodic images. Each functional takes the same structure, which r²SCAN+rVV10 in our DFT code relaxed, mostly from a learned potential's proposal. Each element's binding energies are tied to one measured line, so the functionals' agreement on their size shows little, and it's their changes between members that test them. The runs have a frozen core, and on our test molecules r²SCAN's 2p shifts of Al, Si, P and S were on average 6 to 7% larger than all-electron PySCF's, by up to 0.6 eV, and some metals' were off by as large a share or more. A small shift whose initial- and final-state parts nearly cancel can be off by a larger one. A member with unlike atoms of an element gives the sort that its note names. Unless the quantity names an element, that atom can be of another element from one member to the next, as the one that binds comes first. Outside metals each face has its own zero, its vacuum level, so a change of binding energy between faces includes that of their potentials, and spectra wouldn't show it as it stands. Members can differ in their site and coverage, and their own records have the known errors."], "members": [{"member": "bare monoclinic HfO₂(-111)", "note": "4f7/2 of surface Hf bonded to 6 O, and to Cl of the species; its sort is unchecked against measurements", "r²SCAN": 0.11, "HSE06": 0.12, "PBEsol": 0.1}, {"member": "hydroxylated monoclinic HfO₂(-111), with 2.3 terminal OH and 2.3 bridging OH per nm²", "note": "4f7/2 of surface Hf bonded to 6 O, and to Cl of the species; its sort is unchecked against measurements", "r²SCAN": 0.08, "HSE06": 0.09, "PBEsol": 0.08}, {"member": "hydroxylated monoclinic HfO₂(-111), with 2.3 terminal OH, 2.3 bridging OH and 2.3 H₂O per nm²", "note": "4f7/2 of surface Hf bonded to 6 O, and to Cl of the species; its sort is unchecked against measurements", "r²SCAN": 0.23, "HSE06": 0.25, "PBEsol": 0.22}], "agreement": {"margin": 0.1, "all methods": {"on_each_member's_sign": {"agree": 1, "disagree": 0, "too_close_to_tell": 2}, "on_each_pair's_order": {"agree": 2, "disagree": 0, "too_close_to_tell": 1}}, "HSE06 against r²SCAN": {"on_each_member's_sign": {"agree": 2, "disagree": 0, "too_close_to_tell": 1}, "on_each_pair's_order": {"agree": 2, "disagree": 0, "too_close_to_tell": 1}, "mean_difference": 0.0133, "mean_absolute_difference_as_percent_of_the_mean_size": 9.5, "mean_absolute_difference_in_changes_between_members_as_percent_of_their_mean_size": 6.7}, "PBEsol against r²SCAN": {"on_each_member's_sign": {"agree": 1, "disagree": 0, "too_close_to_tell": 2}, "on_each_pair's_order": {"agree": 2, "disagree": 0, "too_close_to_tell": 1}, "mean_difference": -0.00667, "mean_absolute_difference_as_percent_of_the_mean_size": 4.8, "mean_absolute_difference_in_changes_between_members_as_percent_of_their_mean_size": 6.7}}}]}